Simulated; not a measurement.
{"formula": "La3Mg3Pt2Cu", "space_group": "P-62m", "property": "relaxed structure and formation energy", "method": {"name": "r²SCAN", "program": "our DFT code", "known_error": "On alloys and other crystals with few anions or none in our tests, it missed measured formation enthalpies by 0.05 eV per atom and volumes by 1.5% on average. Its competing phases and elements may have used any of our builds. Put on one zero, their energies agreed within 0.13 meV per atom in nine of ten, but about one magnetic run in fifty ended in another state."}, "notes": ["A learned potential took the relaxation's first steps, and DFT finished it. No distortion of lower symmetry was looked for, except any that an order of spins or orbitals brings, so the crystal may be unstable against one.", "The values with spin–orbit coupling rest on a further run, with no atom moved. All the others leave it out. In our tests on six compounds, our DFT code and VASP differed by 0.01 eV per atom on average in the coupling's effect on the formation energy.", "The hull is built from a list of measured and predicted phases of these elements, in the same method. Most of those were relaxed by a learned potential and then loosely by DFT, which in a few left the potential's cell as it was.", "In our tests the cohesive energies of 22 transition metals missed by 0.4 eV per atom on average, and a compound carries its elements' errors in proportion.", "The states at the Fermi level are averaged over about 0.1 eV.", "The formation energy is relative to double hcp La, hcp Mg, fcc Pt and fcc Cu.", "Our list of phases has no other structure of this formula, so none was compared."], "values": {"formation_energy_eV_per_atom": -0.707, "energy_above_hull_meV_per_atom": 0, "cohesive_energy_eV_per_atom": 4.28, "band_gap_eV": 0.0, "states_at_fermi_level_per_eV_per_atom": 0.67, "unenhanced_sommerfeld_coefficient_mJ_per_K2_per_mol_of_atoms": 1.57, "density_g_per_cm3": 7.37, "volume_Å3_per_atom": 23.62, "magnetic_order": "none", "formation_energy_with_spin_orbit_eV_per_atom": -0.694, "band_gap_with_spin_orbit_eV": 0.0, "states_at_fermi_level_with_spin_orbit_per_eV_per_atom": 0.7, "dimensions_of_bonding": 3, "is_polar": false, "nearest_neighbours_Å": {"Mg–Cu": 2.75, "Mg–Pt": 3.02, "La–Pt": 3.1}, "neighbours": {"La": "4 Pt at 3.10 Å, 1 Cu at 3.23 Å, 6 Mg (2 at 3.37 and 4 at 3.48 Å) and 4 La at 4.00 Å", "Mg": "2 Cu at 2.75 Å, 2 Pt at 3.02 Å, 2 Mg at 3.13 Å and 6 La (2 at 3.37 and 4 at 3.48 Å)", "Pt": "3 Mg at 3.02 Å and 6 La at 3.10 Å", "Cu": "6 Mg at 2.75 Å and 3 La at 3.23 Å"}, "lowest_mixture_of_other_formulas": [{"formula": "LaMgPt", "space_group": "P-62m", "share_of_atoms": 0.667, "formation_energy_eV_per_atom": -0.959, "structure_is_by_analogy": true}, {"formula": "La2MgCu2", "space_group": "P4/mbm", "share_of_atoms": 0.185, "formation_energy_eV_per_atom": -0.175, "structure_is_from": "the Materials Project"}, {"formula": "LaMg2Cu", "space_group": "Cmcm", "share_of_atoms": 0.148, "formation_energy_eV_per_atom": -0.171, "structure_is_from": "OQMD"}], "energy_above_that_mixture_meV_per_atom": -10}, "structure": {"cell": {"a": 7.702, "c": 4.137}, "sites": [["La", "3f", 0.4193, 0, 0], ["Mg", "3g", 0.7653, 0, 0.5], ["Pt", "2d", "1/3", "2/3", 0.5], ["Cu", "1a", 0, 0, 0]], "relaxed_in": "r²SCAN", "before_relaxation": {"source": "a guess, made by putting other elements into another crystal's structure, and relaxing or resizing it with learned potentials", "space_group": "P-62m", "cell": {"a": 7.733, "c": 4.132}, "sites": [["La", "3f", 0.4186, 0, 0], ["Mg", "3g", 0.7617, 0, 0.5], ["Pt", "2d", "1/3", "2/3", 0.5], ["Cu", "1a", 0, 0, 0]]}}, "notes_on_the_results": {"notes": ["The relaxed crystal is itself among the listed phases, one built by analogy with a form of La₃Pt₂CuIn₃.", "No lower state came from starting with parallel or opposed spins."]}, "run_times": {"relaxation_and_ground_state": ["The learned potential PET-MAD, first guess at the structure, which DFT may not use (9 atoms): 16 s on 4 vCPUs (AMD EPYC).", "Our DFT code, r²SCAN single point, 10 runs (9 atoms): from 10 s (225 k-points, light settings) to 45 s (225 k-points, spin-polarised, light settings) on 4 vCPUs (AMD EPYC), summing to 3.4 min.", "Our DFT code, r²SCAN single point, 4 runs (18 atoms, spin-polarised, light settings): from 15 s (5×5×5 k-mesh) to 41 s (162 k-points) on 16 vCPUs (AMD EPYC), summing to 2.0 min.", "Our DFT code, r²SCAN relaxation (9 atoms, 225 k-points, 5 steps): 21 s on 4 vCPUs (AMD EPYC).", "Our DFT code, r²SCAN single point with band energies (9 atoms, 250 k-points, bands at 120 k-points): 12 s on 16 vCPUs (AMD EPYC).", "Our DFT code, r²SCAN single point with density of states (9 atoms, 112 k-points, 896-point k-mesh for the density of states): 25 s on 4 vCPUs (AMD EPYC).", "Our DFT code, r²SCAN+SOC single point with density of states (9 atoms, 112 k-points, 896-point k-mesh for the density of states): 26 s on 16 vCPUs (AMD EPYC).", "Together these used 59 vCPU-minutes."]}}